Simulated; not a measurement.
{"formula": "NaDyTe2", "space_group": "R-3m", "property": "band gap", "method": {"name": "HSE06, without phonons or spin–orbit coupling, but for the values that name the coupling", "program": "our DFT code", "known_error": "In our tests on six semiconductors with 4f electrons in the core, HSE06's gap was narrower than the measured one, mostly an edge of absorption, by 0.35 eV on average and by up to 0.6."}, "notes": ["Real 4f levels can lie within the gap, and absorb light below it.", "Coordinates of k are in the reciprocal axes of the conventional cell.", "The remaining notes are on the crystal's structure and ground state.", "Dy is calculated as trivalent, with its 4f electrons held in the core, so their moment and levels are left out. Its PAW file is pslibrary's, regenerated with an added f projector that was set by agreement with VASP.", "The ground state's values with spin–orbit coupling are our DFT code's without it, plus the changes that VASP finds in r²SCAN, since our DFT code can't add it with our PAW files that hold 4f electrons in the core."], "caution": "The crystal's structure or ground state is in some doubt; see the notes after the results.", "structure": {"cell": {"a": 4.385, "c": 22.276}, "sites": [["Na", "3a", 0, 0, 0], ["Dy", "3b", 0, 0, 0.5], ["Te", "6c", 0, 0, 0.2451]], "relaxed_in": "r²SCAN+rVV10", "starting_structure": "a calculated one, made by putting other elements into a structure from the Materials Project or the Crystallography Open Database and relaxing it with the learned potential PET-OMat"}, "values": {"band_gap_eV": 1.77, "gap_type": "indirect", "valence_top_at": "Γ", "conduction_bottom_at": "zone-boundary point k = (0, 0.5, 1)", "least_direct_gap_eV": 2.98, "least_direct_gap_at": "Γ", "band_gap_with_spin_orbit_eV": 1.46, "least_direct_gap_with_spin_orbit_eV": 2.63}, "ground_state": {"method": "r²SCAN+rVV10", "program": "our DFT code", "energy_above_hull_meV_per_atom": 0, "band_gap_eV": 1.43, "band_gap_with_spin_orbit_eV": 1.12, "magnetic_order_without_4f_moments": "none"}, "notes_on_the_results": {"notes": ["The gap with spin–orbit coupling is HSE06's, less the 0.31 eV that the coupling takes from the gap in VASP's r²SCAN on this structure. That is only an estimate, and may be too wide, since VASP's band edges weren't searched for. The least direct gap with it is estimated in the same way. The coupling can't be added in our DFT code, since our PAW files with 4f electrons in the core are only scalar-relativistic.", "The remaining notes are on the crystal's structure and ground state.", "The ground state's band edges weren't searched for again with spin–orbit coupling, so its gap with that may be too wide."]}, "run_times": {"this_property": ["Our DFT code, HSE06 single point with band energies (4 atoms, 108 k-points, bands at 2 k-points): 30 s on 16 vCPUs (AMD EPYC)."]}}